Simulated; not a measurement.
{"formula": "Na4LiVI8", "space_group": "Cmmm", "property": "relaxed structure and formation energy", "method": {"name": "r²SCAN+U+rVV10 (U = 1 eV on V)", "program": "our DFT code", "known_error": "On oxides and halides with a U in our tests, it missed measured formation enthalpies by 0.03 eV per atom and volumes by 2% on average. Its competing phases and elements may have used any of our builds. Put on one zero, their energies agreed within 0.13 meV per atom in nine of ten, but about one magnetic run in fifty ended in another state."}, "notes": ["A learned potential took the relaxation's first steps, and DFT finished it. No distortion of lower symmetry was looked for, except any that an order of spins or orbitals brings, so the crystal may be unstable against one.", "The values with spin–orbit coupling rest on a further run, with no atom moved and the spins started along c. All the others leave it out. In our tests on six compounds, our DFT code and VASP differed by 0.01 eV per atom on average in the coupling's effect on the formation energy.", "The hull is built from a list of measured and predicted phases of these elements, in the same method. Most of those were relaxed by a learned potential and then loosely by DFT, which in a few left the potential's cell as it was.", "The energies of the metals with a U, and of O₂, F₂ and Cl₂, each have a shift that is fitted to measured formation enthalpies.", "A label such as I1 counts that element's sites, in the structure's order.", "The formation energy is relative to bcc Na, bcc Li, V's fitted energy and solid I₂.", "Our list of phases has no other structure of this formula, so none was compared.", "Its gap is called direct or indirect in the zone of the magnetic cell, which is twice as large as the crystal's primitive cell and folds its bands.", "In our tests on five chlorides and bromides, the gap in r²SCAN with a U was up to 1.5 eV too narrow.", "With spin–orbit coupling a gap in r²SCAN+U+rVV10 is usually too narrow, so it needn't be nearer the real one than the gap without.", "r²SCAN+U+rVV10 can choose the wrong magnetic order, or give one to a crystal that really has none."], "caution": "Some of these results are doubtful; see the notes after them.", "structure": {"cell": {"a": 8.908, "b": 12.483, "c": 8.754}, "sites": [["Na", "8m", 0.25, 0.25, 0.2443], ["Li", "2a", 0, 0, 0], ["V", "2d", 0, 0, 0.5], ["I", "4i", 0, 0.2394, 0], ["I", "4j", 0, 0.2288, 0.5], ["I", "8o", 0.223, 0, 0.2751]], "relaxed_in": "r²SCAN+U+rVV10 (U = 1 eV on V)", "before_relaxation": {"source": "a calculated one, made by putting other elements into a structure from the Materials Project or the Crystallography Open Database and relaxing it with the learned potential PET-OMat", "space_group": "Cmmm", "cell": {"a": 9.108, "b": 12.835, "c": 9.047}, "sites": [["Na", "8m", 0.25, 0.25, 0.2428], ["Li", "2a", 0, 0, 0], ["V", "2d", 0, 0, 0.5], ["I", "4i", 0, 0.226, 0], ["I", "4j", 0, 0.2208, 0.5], ["I", "8o", 0.2173, 0, 0.2819]]}}, "values": {"formation_energy_eV_per_atom": -1.174, "energy_above_hull_meV_per_atom": 29, "band_gap_eV": 1.2, "gap_is_direct": true, "least_direct_gap_eV": 1.2, "density_g_per_cm3": 3.98, "volume_Å3_per_atom": 34.76, "magnetic_order": "antiferromagnetic", "kind_of_order_is_decided_in_this_method": true, "net_moment_μB_per_formula_unit": 0.0, "formation_energy_with_spin_orbit_eV_per_atom": -1.159, "band_gap_with_spin_orbit_eV": 0.91, "dimensions_of_bonding": 3, "is_polar": false, "nearest_neighbours_Å": {"V–I": 2.8, "Li–I": 2.99, "Na–I": 3.09}, "neighbours": {"Na": "6 I (2 at 3.09, 2 at 3.14 and 2 at 3.17 Å) [NaI₆ octahedron, angles 79 to 99°]", "Li": "6 I (2 at 2.99 and 4 at 3.12 Å) [LiI₆ octahedron, angles 79 to 101°]", "V": "6 I (4 at 2.80 and 2 at 2.86 Å) [VI₆ octahedron]", "I1": "1 Li at 2.99 Å and 4 Na at 3.09 Å", "I2": "1 V at 2.86 Å and 4 Na at 3.17 Å", "I3": "1 V at 2.80 Å, 1 Li at 3.12 Å and 2 Na at 3.14 Å"}, "lowest_mixture_of_other_formulas": [{"formula": "NaI", "space_group": "Fm-3m", "share_of_atoms": 0.571, "formation_energy_eV_per_atom": -1.472, "structure_is_from": "the Materials Project"}, {"formula": "VI3", "space_group": "P-1", "share_of_atoms": 0.286, "formation_energy_eV_per_atom": -0.585, "structure_is_by_analogy": true}, {"formula": "LiI", "space_group": "Fm-3m", "share_of_atoms": 0.143, "formation_energy_eV_per_atom": -1.365, "structure_is_from": "the Materials Project"}], "energy_above_that_mixture_meV_per_atom": 29}, "notes_on_the_results": {"notes": ["Through its 6 I, Na shares edges with 4 Na, 2 Li and 2 V, and corners with 6 Na (Na–I–Na 167 to 175°). Through its 6 I, Li shares edges with 8 Na and 2 V. Through its 6 I, V shares edges with 8 Na and 2 Li.", "The spins lie 7.7 Å or more apart and hardly couple, so they would be paramagnetic at all but the lowest temperatures.", "Occupations of the d shells' natural orbitals, out of 1 for each spin, with U = 1 eV on V: V, majority 1.00 × 2, 0.46, 0.29, 0.14 and minority 0.25, 0.22, 0.07, 0.04 × 2.", "The electrons with a U may settle in several states, and this is the lowest that a search found in this cell.", "Its band edges weren't searched for again with spin–orbit coupling, so its gap with that may be too wide."]}, "run_times": {"relaxation_and_ground_state": ["The learned potential PET-OMat, first guess at the structure, which DFT may not use (14 atoms): 7 s on 4 vCPUs (AMD EPYC).", "Our DFT code, r²SCAN+U+rVV10 single point, 7 runs (14 atoms): from 21 s (16 k-points, light settings) to 44 s (36 k-points, spin-polarised, light settings) on 4 vCPUs (Intel Xeon), summing to 4.1 min.", "Our DFT code, r²SCAN+U+rVV10 single point, 10 runs (spin-polarised): from 12 s (28 atoms, 8 k-points, light settings) to 39 s (14 atoms, 90 k-points) on 16 vCPUs (Intel Xeon), summing to 3.5 min.", "Our DFT code, r²SCAN+U+rVV10 search for the lowest filling of the orbitals, 2 runs (spin-polarised, light settings): 83 s (28 atoms, 4 k-points) and 2.6 min (14 atoms, 8 k-points) on 4 vCPUs (Intel Xeon).", "Our DFT code, r²SCAN+U+rVV10 relaxation (14 atoms, 3×3×3 k-mesh, spin-polarised, 6 steps): 28 s on 16 vCPUs (Intel Xeon).", "Our DFT code, r²SCAN+U+rVV10 single point with band energies, 3 runs (28 atoms, spin-polarised): from 34 s (16 k-points, bands at 10 k-points) to 84 s (45 k-points, bands at 38 k-points) on 16 vCPUs (Intel Xeon), summing to 2.8 min.", "Our DFT code, r²SCAN+U+rVV10+SOC single point with band energies (28 atoms, 16 k-points, bands at 10 k-points): 1.8 min on 16 vCPUs (Intel Xeon).", "Together these used 2.8 vCPU-hours."]}}